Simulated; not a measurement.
{"formula": "NaBrO3", "space_group": "P2_13", "property": "the electronic and static permittivities, Born charges and optical vibrations at Γ", "method": {"name": "the dielectric response, starting from the crystal as relaxed in BLYP", "program": "our DFT code", "run_in": "BLYP", "as_run": ["Our DFT code calculated the response to a field and the vibrations at Γ by perturbation theory in BLYP, for the relaxed crystal."], "by_quantity": ["birefringence: BLYP, of the electrons alone, at long wavelengths; in size", "refractive index: BLYP, of the electrons alone, at long wavelengths"], "in_general": "Perturbation theory gives the electronic permittivity and, except in most magnets, the Born charges. Where it can't take the ground state's functional, another stands in. Harmonic vibrations give the ions' part. Against measurements, r²SCAN's electronic permittivity was typically 5% off (HSE06's 2%), at worst 31% high or 66% low, and the top frequency 3%. Across 120 crystals, r²SCAN's static permittivity was typically 4% off below 20, and 21% above. Our DFT code gives the electrons' response and force constants. A repeat uses VASP. Our own scripts take slopes where runs give only forces or Berry phases, impose symmetry and sum rules, find the modes, and apply Gonze and Lee's formulas."}, "notes": ["Our DFT code calculated the response to a field and the vibrations at Γ by perturbation theory in BLYP, for the relaxed crystal."], "structure": {"cell": {"a": 6.903}, "sites": [["Na", "4a", 0.0772, 0.0772, 0.0772], ["Br", "4a", 0.4083, 0.4083, 0.4083], ["O", "12b", 0.0074, 0.2117, 0.4001]], "relaxed_in": "BLYP", "starting_structure": "a measured one from the Crystallography Open Database"}, "values": {"electronic_permittivity": 2.68, "static_permittivity": 6.6, "refractive_index": 1.639, "birefringence": 0, "lowest_optical_vibration_at_Γ_in_cm⁻¹": 65, "highest_vibration_at_Γ_without_the_longitudinal_shift_in_cm⁻¹": 741, "highest_vibration_at_Γ_with_the_longitudinal_shift_in_cm⁻¹": 759}, "notes_on_the_results": {"notes": ["Electronic permittivity ε∞, with the ions held: 2.68. Well below the gap and above the vibrations, the mean gives a refractive index of 1.639.", "Born charges in e, as means over directions: Na +1.19, Br +2.39 (principal values +1.77, +2.70 and +2.70), O −1.19 (principal values −1.99, −0.82 and −0.78).", "Static permittivity, with the ions free and the cell held: 6.56. Of the 3.88 that the ions add to the mean, 0.98 comes from the vibration at 116 cm⁻¹ (kinetic energy 50% Na and 48% O), 0.78 from that at 135 cm⁻¹ (53% Na and 45% O) and 0.59 from that at 154 cm⁻¹ (64% Na, 22% O and 13% Br). The lowest vibration that adds 0.1 or more is at 73 cm⁻¹ (55% Br, 29% O and 16% Na), and adds 0.27. The polar vibrations' mean frequency, weighted by what each adds and taken over inverse squares, is 127 cm⁻¹.", "Optical vibrations at Γ, without the longitudinal shift, run from 65 to 741 cm⁻¹, and number 57. The lowest one's kinetic energy is 49% Br, 38% O and 13% Na, and the highest one's 85% O and 15% Br. With the field that a long polar wave brings, the highest frequency in any direction is 759 cm⁻¹, and that vibration's kinetic energy is 79% O and 21% Br."]}, "run_times": {"this_calculation": ["Our DFT code, BLYP DFPT Γ-point phonons, permittivity and Born charges with their ground state (20 atoms, 32 k-points): 93 s on 16 vCPUs (Intel Xeon)."]}}